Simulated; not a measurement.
{"formula": "CaZrV2O8", "space_group": "I-4m2", "property": "point defect", "of": {"defect": "V on Zr's site"}, "method": {"name": "DD-RSH-CAM supercell at one k-point, with the atoms held where r²SCAN left them after a search in PBEsol, and corrected for its size", "program": "Our DFT code for the hybrid's energies, with VASP 6.6.1 for the search and the defect's orbitals, our DFT code for the band gap and the permittivities, and pydefect 0.10.1 for the correction", "known_error": "This sort of defect wasn't checked systematically, but donors' levels deeper than 0.1 eV were 0.4 eV from measured ones on average, and anion vacancies' 0.2 eV. Those checks against measurement, and any on this hybrid's levels in the notes, took its energies from VASP, and weren't repeated with our DFT code's, which are used here."}, "notes": ["Charges from +1 to −1 were calculated, in a supercell of 72 atoms whose images lie 9.9 Å apart. There, at one mean-value k-point, away from Γ, VASP relaxed 17 defect structures with PBEsol, and then, with r²SCAN, the best at each charge that the defect held. A relaxation stops, often at its first step in the second functional, once it is predicted to gain under 4 meV more in the first or 8 meV in the second, and that gain is counted. One that runs out of steps may have up to 50 meV left. The size correction (after Kumagai and Oba) uses a static permittivity of 13 to 21 by axis.", "Where V has a partly filled d or f shell, its levels are less sure, since its structures and spins come from semilocal functionals, and a hybrid too can misplace such a shell.", "Only the nearest neighbours are listed, so longer bonds may be left out.", "The remaining notes are on the crystal's structure and ground state.", "In our tests on thirteen oxides of pentavalent V, the gap in r²SCAN was from 13% narrower than the measured one to 30% wider, and more often wider."], "caution": "Some of these results are doubtful; see the notes after them.", "structure": {"cell": {"a": 7.011, "c": 6.143}, "sites": [["Ca", "2a", 0, 0, 0], ["Zr", "2c", 0, 0.5, 0.25], ["V", "2b", 0, 0, 0.5], ["V", "2d", 0, 0.5, 0.75], ["O", "8i", 0.1964, 0, 0.6649], ["O", "8i", 0.3219, 0, 0.0612]], "relaxed_in": "r²SCAN", "starting_structure": "a calculated one from the Materials Project"}, "values": {"host_band_gap_eV": 5.35, "stable_charges": [1, 0, -1], "transition_levels": [{"charges": "+1/0", "above_valence_band_eV": 1.03, "below_conduction_band_eV": 4.33}, {"charges": "0/-1", "above_valence_band_eV": 2.11, "below_conduction_band_eV": 3.24}]}, "ground_state": {"method": "r²SCAN", "program": "our DFT code", "energy_above_hull_meV_per_atom": 0, "magnetic_order": "none"}, "notes_on_the_results": {"notes": ["VASP then ran DD-RSH-CAM on three of the defect's structures and on the perfect cell, with the atoms held. Those are the states that were stable in r²SCAN or might become so, with any other spin that lay lowest in PBEsol but that neither of the two could hold, and the hybrid hasn't tested any other charge. The valence-band top is the perfect cell's highest level, moved by r²SCAN's step from its k-point to the true top, and the gap of 5.4 eV is DD-RSH-CAM's by our DFT code. DD-RSH-CAM's share of exact exchange falls from 100% at short range to 23% at long range, which is the inverse of the crystal's electronic permittivity, and is half way between at 0.3 Å. Where a band edge is made of d levels whose shell isn't full, DD-RSH-CAM's gap can be far too wide: by 1 to 3 eV in the monoxides from MnO to NiO (Liu et al., 2020, J. Phys.: Condens. Matter 32, 015502). In our tests it is 0.7 eV too wide in TiO₂, whose shell is empty, and in LiCoO₂, whose cobalt has no moment, it is 6.5 eV where HSE06 gives 4.2. Our DFT code then ran each of VASP's DD-RSH-CAM supercells again, with its own PAW files, starting from VASP's spins, and sought no other spin. The hybrid's energies and forces, the potentials for its size corrections and the perfect cell's levels are all our DFT code's. VASP's runs give only the shapes and heights of the defect's orbitals, which decide whether a state counts, and the atoms' shares of the spin.", "As the Fermi level rises through the gap, the defect's charge goes from +1 to 0, then −1. (+1/0) lies 1.03 eV above the valence-band top and 4.33 eV below the conduction-band bottom. (0/−1) lies 2.11 eV above the valence-band top and 3.24 eV below the conduction-band bottom.", "At a charge of +1, it has 7 O at 1.85 to 2.17 Å, where Zr had 8 O at 2.19 to 2.28 Å (of which 1 O is now 3.38 Å away), and one O atom has moved 0.9 Å away from the defect's site. At a charge of 0, with one unpaired electron and 85% of the atoms' spin on one V, it has 7 O at 1.91 to 2.18 Å, where Zr had 8 O at 2.19 to 2.28 Å (of which 1 O is now 3.28 Å away), and one O atom has moved 0.8 Å away from the defect's site. At a charge of −1, with two unpaired electrons and 94% of the atoms' spin on one V, it has 7 O at 2.03 to 2.22 Å, where Zr had 8 O at 2.19 to 2.28 Å (of which 1 O is now 3.25 Å away), and one O atom has moved 0.7 Å away from the defect's site.", "At a charge of +1, DD-RSH-CAM leaves a force of 2.1 eV/Å, net of any in the perfect cell, on an atom, so that state might gain up to some tenths of an eV by relaxing."]}, "run_times": {"this_property": ["Our DFT code, r²SCAN DFPT permittivity and Born charges with their ground state (12 atoms, 5×5×5 k-mesh, further k-points of its own for the field's response): 16 s on 4 vCPUs (Intel Xeon 6975P-C).", "Our DFT code, RPA@r²SCAN dielectric matrix at one q-point with its ground state (12 atoms, 4 k-points, 630 empty bands, 150 eV screening cutoff): 13 s on 16 vCPUs (Intel Xeon).", "Our DFT code, DD-RSH-CAM single point (12 atoms, 4×4×4 k-mesh): 15 s on 16 vCPUs (AMD EPYC).", "Our DFT code, DD-RSH-CAM's screened stand-in single point with band energies (12 atoms, 4×4×4 k-mesh, bands at 1 k-point): 33 s on 16 vCPUs (AMD EPYC).", "Our DFT code, r²SCAN single point (12 atoms, 4×4×4 k-mesh): 4 s on 4 vCPUs (AMD EPYC 9R45).", "Our DFT code, HSE06 single point with band energies (12 atoms, 4×4×4 k-mesh, bands at 1 k-point): 28 s on 16 vCPUs (AMD EPYC).", "Our DFT code, r²SCAN single point with band energies (12 atoms, 5×5×5 k-mesh, bands at 4 k-points): 8 s on 4 vCPUs (AMD EPYC).", "Our DFT code, r²SCAN DFPT Γ-point phonons, permittivity and Born charges with their ground state (12 atoms, 5×5×5 k-mesh, further k-points of its own for the field's response): 1.8 min on 4 vCPUs (Intel Xeon Platinum 8488C).", "pydefect, finite-size charge corrections, 18 runs: 2 to 3 s each on 4 vCPUs, summing to 46 s.", "Our DFT code, DD-RSH-CAM single point of a supercell, 4 runs (72 atoms, 1 k-point): from 6.8 min to 29 min (spin-polarised) on 4 vCPUs (Intel Xeon), summing to 63 min.", "Its runs, timed or not, include those on the perfect crystal, and the semilocal search for the defect's structures."]}}